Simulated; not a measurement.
{"formula": "Ta2MoMn", "space_group": "Fm-3m", "property": "relaxed structure and formation energy", "method": {"name": "r²SCAN", "program": "dft", "known_error": "On magnetic metals in our tests, it missed measured formation enthalpies by 0.08 eV per atom and volumes by 2% on average. Its competing phases and elements may have used any of our builds. Put on one zero, their energies agreed within 0.13 meV per atom in nine of ten, but about one magnetic run in fifty ended in another state."}, "notes": ["A learned potential took the relaxation's first steps, and DFT finished it. No distortion of lower symmetry was looked for, except any that an order of spins or orbitals brings, so the crystal may be unstable against one.", "The values with spin–orbit coupling rest on a further run, with no atom moved and the spins started along c. All the others leave it out.", "The hull is built from a list of measured and predicted phases of these elements, in the same method. Most of those were relaxed by a learned potential and then loosely by DFT, which in a few left the potential's cell as it was.", "In our tests the cohesive energies of 22 transition metals missed by 0.4 eV per atom on average, and a compound carries its elements' errors in proportion.", "The states at the Fermi level are averaged over about 0.1 eV.", "The formation energy is relative to bcc Ta, bcc Mo and antiferromagnetic δ-Mn (lower in r²SCAN than its usual form).", "Our list of phases has no other structure of this formula, so none was compared.", "r²SCAN can give a metal moments that are too large, or that the real one lacks, and can choose the wrong order."], "values": {"formation_energy_eV_per_atom": -0.105, "energy_above_hull_meV_per_atom": 60, "cohesive_energy_eV_per_atom": 6.3, "band_gap_eV": 0.0, "states_at_fermi_level_per_eV_per_atom": 0.4, "unenhanced_sommerfeld_coefficient_mJ_per_K2_per_mol_of_atoms": 0.94, "density_g_per_cm3": 13.73, "volume_Å3_per_atom": 15.51, "magnetic_order": "ferromagnetic", "kind_of_order_is_decided_in_this_method": true, "net_moment_μB_per_formula_unit": 0.64, "formation_energy_with_spin_orbit_eV_per_atom": -0.115, "band_gap_with_spin_orbit_eV": 0.0, "states_at_fermi_level_with_spin_orbit_per_eV_per_atom": 0.42, "dimensions_of_bonding": 3, "is_polar": false, "nearest_neighbours_Å": {"Ta–Mn": 2.72, "Ta–Mo": 2.72}, "neighbours": {"Ta": "4 Mn at 2.72 Å, 4 Mo at 2.72 Å and 6 Ta at 3.14 Å", "Mo": "8 Ta at 2.72 Å and 6 Mn at 3.14 Å", "Mn": "8 Ta at 2.72 Å and 6 Mo at 3.14 Å"}, "lowest_mixture_of_other_formulas": [{"formula": "TaMn", "space_group": "Pm-3m", "share_of_atoms": 0.5, "formation_energy_eV_per_atom": -0.131, "structure_is_by_analogy": true}, {"formula": "TaMo", "space_group": "Pm-3m", "share_of_atoms": 0.5, "formation_energy_eV_per_atom": -0.199, "structure_is_from": "OQMD"}], "energy_above_that_mixture_meV_per_atom": 60}, "structure": {"cell": {"a": 6.284}, "sites": [["Ta", "8c", 0.25, 0.25, 0.25], ["Mo", "4a", 0, 0, 0], ["Mn", "4b", 0.5, 0.5, 0.5]], "relaxed_in": "r²SCAN", "before_relaxation": {"source": "a calculated one from the Alexandria database", "space_group": "Fm-3m", "cell": {"a": 6.307}, "sites": [["Ta", "8c", 0.25, 0.25, 0.25], ["Mo", "4a", 0, 0, 0], ["Mn", "4b", 0.5, 0.5, 0.5]]}}, "notes_on_the_results": {"notes": ["The relaxed crystal is itself among the listed phases, one built by analogy with a form of Ta₂MoFe."]}, "run_times": {"relaxation_and_ground_state": ["The learned potential PET-OMat, first guess at the structure, which DFT may not use (4 atoms): 9 s on 4 vCPUs (AMD EPYC).", "r²SCAN single point, 11 runs: from 4 s (4 atoms, 5×5×5 k-mesh, spin-polarised) to 50 s (16 atoms, 128 k-points, spin-polarised, light settings) on 4 vCPUs, summing to 3.7 min.", "r²SCAN relaxation, 4 runs (4 atoms): from 6 s (9×9×9 k-mesh, 4 steps) to 11 s (15×15×15 k-mesh, 5 steps) on 4 vCPUs, summing to 36 s.", "r²SCAN relaxation, 3 runs (spin-polarised): from 6 s (4 atoms, 15×15×15 k-mesh, 5 steps) to 10 s (8 atoms, 256 k-points, 8 steps) on 16 vCPUs (AMD EPYC), summing to 25 s.", "r²SCAN single point, 2 runs (4 atoms, spin-polarised, light settings): 8 s (432 k-points) and 9 s (8×8×8 k-mesh) on 4 vCPUs (Intel Xeon).", "r²SCAN relaxation, 2 runs (8 atoms, 256 k-points, spin-polarised, 9 steps): 56 to 61 s each on 16 vCPUs (AMD EPYC).", "r²SCAN single point with band energies (4 atoms, 15×15×15 k-mesh, bands at 132 k-points, spin-polarised): 11 s on 4 vCPUs (AMD EPYC).", "r²SCAN single point with density of states (4 atoms, 13×13×13 k-mesh, spin-polarised): 10 s on 4 vCPUs (AMD EPYC).", "r²SCAN+SOC single point with density of states (4 atoms, 13×13×13 k-mesh): 20 s on 16 vCPUs (AMD EPYC).", "Together these used 63 vCPU-minutes."]}}